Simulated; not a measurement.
{"formula": "CdUO4", "space_group": "Cmmm", "property": "band gap", "method": {"name": "HSE06, without phonons or spin–orbit coupling, but for the values that name the coupling", "program": "dft", "known_error": "In our three tests on gaps that end in an empty f level, HSE06 without spin–orbit coupling lay 0 to 1.1 eV above the measured optical gap."}, "notes": ["HSE06's band edges were sought on its k-mesh, at points where the ground state's bands lie at or near their edges, and where its own levels pointed to a narrower gap. So a place that symmetry doesn't fix is usually taken from those bands, and is only rough.", "The change that spin–orbit coupling makes to the gap is from HSE06 made self-consistent with it.", "Coordinates of k are in the reciprocal axes of the conventional cell."], "structure": {"cell": {"a": 6.871, "b": 7.059, "c": 3.526}, "sites": [["Cd", "2a", 0, 0, 0], ["U", "2c", 0.5, 0, 0.5], ["O", "4h", 0.217, 0, 0.5], ["O", "4i", 0, 0.32, 0]], "relaxed_in": "r²SCAN", "starting_structure": "a measured one from the Crystallography Open Database"}, "values": {"band_gap_eV": 3.86, "gap_type": "indirect", "valence_top_at": "near k = (0, 0.47, 0)", "conduction_bottom_at": "zone-boundary point k = (0, 1, 0)", "least_direct_gap_eV": 3.91, "least_direct_gap_at": "near k = (0, 0.47, 0)", "band_gap_with_spin_orbit_eV": 3.49, "least_direct_gap_with_spin_orbit_eV": 3.54}, "ground_state": {"method": "r²SCAN", "program": "dft", "energy_above_hull_meV_per_atom": 0, "band_gap_eV": 2.2, "band_gap_with_spin_orbit_eV": 1.9, "magnetic_order": "none"}, "run_times": {"this_property": ["HSE06 single point with band energies, 2 runs (6 atoms): 16 s (54 k-points, bands at 3 k-points) and 21 s (128 k-points, bands at 1 k-point) on 16 vCPUs (AMD EPYC).", "HSE06+SOC single point with band energies (6 atoms, 54 k-points, bands at 3 k-points): 71 s on 16 vCPUs (AMD EPYC).", "Together these used 29 vCPU-minutes."]}}